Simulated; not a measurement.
{"formula": "SrPdRuO6", "space_group": "P312", "property": "orbital make-up of the electronic states", "method": {"name": "r²SCAN, with Löwdin's projections of the states", "program": "our DFT code", "known_error": "In our tests on 61 crystals, our DFT code and VASP agreed within 0.05 eV on a centre and 1 point on a share nine times in ten, but another choice of orbitals often changes a share by 10 to 60% of itself, and typically moves a centre by 0.1 eV, or by 0.3 for an early metal's d and 0.7 for a metal's p."}, "notes": ["Our DFT code projects the states on free atoms' orbitals, made orthogonal by Löwdin's method, and our own script averages over energy, so counts and shares are approximate.", "A shell's centre is the mean energy of the middle 80% of its filled states, over all its element's atoms, and its marks are the means around their 10% and 90% points. Its count includes its share of the bonds, so a formally empty shell has one too.", "What a shell has below the lowest energy that is counted, as in the 2s bands of N, O and F, is left out, so its count can be short.", "Energies are from the Fermi level, and states are counted down to −12 eV. A shell may have gaps between its marks, so its centre is a mean and needn't be a level. Weight in a distant band can pull a mark far out, and the centre too.", "Densities of states are of both spins, and are converged to about 5%, except beside narrow peaks and in dips. Those at the Fermi level are averaged over about 0.1 eV, so beside a steep edge they take in its tail.", "The rest of the states lies in shells that aren't named, such as most elements' outer s, or in no orbital, as between the atoms. Most metals' empty p shells aren't projected on, so their neighbours' counts and shares take in part of that weight.", "The empty d shell of Sr is projected on for the shares, and not for the counts.", "The d shell of Sr is wide enough to take in part of the neighbours' states, so its weight at the Fermi level can be too high.", "The remaining notes are on the crystal's structure and ground state.", "Without a U, r²SCAN can turn an insulating oxide or halide with moments into a metal.", "r²SCAN can give a metal moments that are too large, or that the real one lacks, and can choose the wrong order."], "caution": "The crystal's structure or ground state is in some doubt; see the notes after the results.", "values": {"filled_shells": {"Pd 4d": {"electrons_per_atom": 7.8, "centre_eV": -4.34, "lower_mark_eV": -6.7, "upper_mark_eV": -1.1}, "Ru 4d": {"electrons_per_atom": 5.4, "centre_eV": -4.79, "lower_mark_eV": -6.8, "upper_mark_eV": -0.8}, "O 2p": {"electrons_per_atom": 4.8, "centre_eV": -3.32, "lower_mark_eV": -6.3, "upper_mark_eV": -1.1}}, "states_at_the_fermi_level_per_eV_per_atom": 0.32, "mean_states_per_eV_per_atom_in_ranges_from_the_fermi_level": {"−1.5 to 0 eV": 0.5, "−0.3 to 0 eV": 0.37, "0 to 0.3 eV": 0.33, "0 to 1.5 eV": 0.3}, "shares_at_the_fermi_level_percent": {"O 2p": 55, "Ru 4d": 33, "Pd 4d": 7, "Sr 4d": 2, "the rest": 4}, "states_at_the_fermi_level_per_eV_per_atom_of_its_element": {"Sr 4d": 0.043, "Pd 4d": 0.19, "Ru 4d": 0.96, "O 2p": 0.26}}, "structure": {"cell": {"a": 5.193, "c": 5.308}, "sites": [["Sr", "1a", 0, 0, 0], ["Pd", "1d", "1/3", "2/3", 0.5], ["Ru", "1f", "2/3", "1/3", 0.5], ["O", "6l", 0.3824, 0.0092, 0.7015]], "relaxed_in": "r²SCAN", "starting_structure": "a calculated one from the Alexandria database"}, "ground_state": {"method": "r²SCAN", "program": "our DFT code", "energy_above_hull_meV_per_atom": 42, "magnetic_order": "ferromagnetic"}, "notes_on_the_results": {"notes": ["Within 1.5 eV of the Fermi level the density of states, per eV and atom and averaged over about 0.1 eV, is highest (0.80) at −1.00 eV. Within 1.5 eV of the Fermi level it is lowest (0.002) at the upper end of that range.", "The remaining notes are on the crystal's structure and ground state.", "A distortion to a lower symmetry strains the crystal by up to 0.9% and shifts atoms by up to 0.03 Å, which is averaged out in the structure that is given.", "The ground state leaves out spin–orbit coupling, which is strong on Ru, and can change or remove the moments, and with them the order and any gap."]}, "run_times": {"this_property": ["Our DFT code, r²SCAN single point with density of states, 2 runs (9 atoms, 448 k-points, 2,925-point k-mesh for the density of states, spin-polarised): 1.7 to 2.2 min each on 16 vCPUs (AMD EPYC).", "Of these, the runs added for the analysis of the shells (methods run: r²SCAN) used 35 vCPU-minutes.", "Of these, the runs added for the analysis of the Fermi level (methods run: r²SCAN) used 27 vCPU-minutes.", "A calculation may also rest on runs that weren't added for it."]}}